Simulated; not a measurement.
{"formula": "Na3Ca2OsO6", "space_group": "C2/m", "property": "magnetic ground state among collinear orders", "method": {"name": "r²SCAN", "program": "dft", "known_error": "On insulators without a U in our tests, it told rightly whether a magnet has a net moment or is an antiferromagnet in 124 of 135, missed measured ordered moments by 0.4 μB on average, and gave an order to 9 of 22 that really have none. Its competing phases and elements may have used any of our builds. Put on one zero, their energies agreed within 0.13 meV per atom in nine of ten, but about one magnetic run in fifty ended in another state."}, "notes": ["The moments are spins alone, and a site's is that within a sphere whose radius is about 0.4 of its atom's shortest bond. That holds only a third to three quarters of a 4d or 5d ion's spin.", "A label such as O1 counts that element's sites, in the structure's order.", "The values with spin–orbit coupling rest on a further run, with no atom moved and the spins started along c. All the others leave it out.", "With spin–orbit coupling a gap in r²SCAN is usually too narrow, so it needn't be nearer the real one than the gap without.", "The magnetic orders were compared without spin–orbit coupling, which is strong on Os, and can change which is lowest."], "caution": "Some of these results are doubtful; see the notes after them.", "values": {"magnetic_order": "antiferromagnetic", "kind_of_order_is_decided_in_this_method": true, "net_moment_μB_per_formula_unit": 0.0, "site_moments_μB": {"Os": [1.43, -1.43], "O1": [0.13, -0.13], "O2": [0.11, -0.11]}, "with_spin_orbit": {"sizes_of_spin_moments_μB": {"Os": 1.38}}, "without_it_on_the_same_k_points": {"sizes_of_spin_moments_μB": {"Os": 1.43}}, "list_of_orders": [{"order": "the ground state's order (spins opposed in 2/3 of the Os–Os pairs at 5.68 Å, all at 5.75 Å and all at 6.60 Å)", "energy_meV_per_magnetic_atom": -7.4}, {"order": "spins opposed in 2/3 of the Os–Os pairs at 5.68 Å, all at 5.75 Å and none at 6.60 Å", "energy_meV_per_magnetic_atom": -5.4}, {"order": "spins opposed in none of the Os–Os pairs at 5.68 Å, all at 5.75 Å and all at 6.60 Å", "energy_meV_per_magnetic_atom": -5.3}, {"order": "spins opposed in 2/3 of the Os–Os pairs at 5.68 Å, none at 5.75 Å and all at 6.60 Å", "energy_meV_per_magnetic_atom": -4.5}, {"order": "parallel spins", "energy_meV_per_magnetic_atom": 0}]}, "structure": {"cell": {"a": 5.676, "b": 9.835, "c": 5.746, "beta": 109.42}, "sites": [["Na", "2a", 0, 0, 0], ["Na", "4g", 0, 0.3402, 0], ["Ca", "4h", 0, 0.1671, 0.5], ["Os", "2d", 0, 0.5, 0.5], ["O", "4i", 0.2779, 0, 0.7066], ["O", "8j", 0.2159, 0.3548, 0.7135]], "relaxed_in": "r²SCAN", "starting_structure": "a calculated one from the Alexandria database"}, "ground_state": {"method": "r²SCAN", "program": "dft", "energy_above_hull_meV_per_atom": 0}, "notes_on_the_results": {"notes": ["By their coarse meshes of k-points, the list's energies can be several meV off.", "Spins are opposed in 2/3 of the Os–Os pairs at 5.68 Å and in all at 5.75 Å.", "This is the lowest state found from seven collinear starts. The list's distances and energies, per Os, are from rougher runs with fewer k-points, on the structure relaxed from parallel spins. With the full k-points, and relaxed only where that promised a gain, this state lies 7.4 meV per Os below parallel spins. Relaxing this order promised next to no gain, so its structure is the one to which the parallel start relaxed. The list leaves out further states, from −2.4 up.", "Without a U, the gap in r²SCAN of a compound with moments on an open d shell can be several times too narrow."]}}